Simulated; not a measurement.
{"reaction": "NiCl2(tmeda) → NiCl2 + tmeda", "what": "Loss of tmeda from dichloro(tetramethylethylenediamine)nickel as a neutral molecule, in the gas", "ligands": {"tmeda": "tetramethylethylenediamine"}, "about": "Each species is calculated as one uncharged molecule in vacuum, in its lowest form found, whatever its form in a real solid, liquid or vapour. Molecules are chosen to fill series, and some have never been made.", "series": ["Loss of tmeda from MCl2(tmeda) as a neutral molecule, in the gas", "Loss of L from NiCl2L as a neutral molecule, in the gas"], "method": {"program": "The DFT code, in Gaussian basis sets, with all electrons and scalar relativity (X2C).", "structures": "Shapes, conformers and spins were searched with the learned potential OrbMol-v2. The lowest few of each spin were then relaxed in PBE0-D3(BJ), which also gave the harmonic vibrations. That used x2c-TZVPPall on C and H, and the energies' basis on other atoms.", "energies": "Single points on those structures, each with a search for lower electronic states, in x2c-TZVPPall (quadruple zeta from K on) with added diffuse functions, and with no counterpoise correction. Open shells are unrestricted, and so is a singlet where that lowers it. Each species has the spin that is lowest in ωB97M-V, which is the main method. ωB97M(2) is a double hybrid. Its second-order term can fail badly for a partly filled d shell, above all in the first row.", "CCSD(T)": "On restricted Hartree–Fock orbitals, in x2c-TZVPPall, plus MP2's change on going to x2c-QZVPPall with added diffuse functions. Hf to Hg instead have cc-pwCVTZ-PP and cc-pwCVQZ-PP, with core potentials. The valence is correlated, with any shells just under it, and the rest is frozen. It isn't extrapolated to a complete basis. Where CCSD(T)'s reference wasn't Hartree–Fock's lowest determinant, both runs of MP2 kept that reference, by maximum overlap. ", "thermal_terms": "An ideal gas at 1 bar, of rigid rotors with PBE0-D3(BJ)'s unscaled harmonic vibrations. The entropy of modes under about 100 cm⁻¹ is damped by Grimme's formula. Only one conformer counts, so entropies and free energies of floppy molecules are rough. All the methods share these terms, and the spin–orbit shift.", "charges_and_bond_orders": "Intrinsic charges and spin populations come from the DFT code's own form of intrinsic atomic orbitals, and bond orders are Wiberg–Mayer indices in similar orbitals.", "spin_orbit_coupling": "Only degenerate radicals' first-order lowering is counted, from their PBE0 orbitals, or for a free atom from the DFT code's built-in PBE atom."}, "check_against_measurements": "This reaction counts as unchecked, as the check had too few cases like it. On 25 measured binding enthalpies of neutral ligands (mostly CO on transition metals, and amines and ethers on group 13), ωB97M-V is off by a mean of 13 kJ/mol (12%), and misses the marks that were set beforehand.", "check_of_the_search": "Of 139 random reactions that were searched again, with 2.5 times the effort and other random starts, 0 of 263 species and 2 of 32 saddles came out over 4 kJ/mol lower. The largest fall in a barrier was 41 kJ/mol (13%). The reaction enthalpies moved by a mean of 0.1 kJ/mol (0.04%). That leaves out 1 whose repeat hadn't ended.", "doubts": ["Some of these results are doubtful; see the notes after them."], "products_less_reactants": {"enthalpy_at_298_K_kJ_per_mol": {"ωB97M-V": 231.9, "PBE0-D3(BJ)": 224.5, "r²SCAN-D4": 224.0, "ωB97M(2)": 241.2, "CCSD(T)": 258.0}, "agreement": "The 5 values agree on its sign. They span 34 kJ/mol, or 15% of ωB97M-V's.", "its_parts_kJ_per_mol": {"ωB97M-V electronic energy": 242.8, "spin–orbit shift": -0.2, "PBE0-D3(BJ) zero-point energy": -13.1, "heating to 298 K": 2.4}, "PBE0-D3(BJ)_entropy_at_298_K_J_per_mol_K": 181, "ωB97M-V_Gibbs_energy_at_1_bar_kJ_per_mol": {"298 K": 178, "500 K": 142, "700 K": 108}, "D3(BJ)_dispersion's_part_of_PBE0's_value_kJ_per_mol": 33.9}, "the_broken_bond_in_PBE0-D3(BJ)": {"ligand": "tmeda", "binds": "by 2 of its 2 possible donor atoms", "distances_Å": {"Ni–N": [2.087, 2.088]}, "sum_of_those_bonds'_orders": 0.55, "ligand's_intrinsic_charge_e": 0.27, "ligand's_Bader_charge_e": 0.27, "electronic_energy_to_part_the_unrelaxed_fragments_kJ_per_mol": 301, "their_relaxation_afterwards_kJ_per_mol": {"the rest": -46, "the ligand": -19}}, "ceilings_on_the_rate": {"method": "A rough ceiling, as no path was searched: the equilibrium constant, times the rate at which the two products would rejoin if every collision of hard spheres 5 Å across did so, and at most kT/h. A barrier to rejoining, a change of spin or the need to line up makes the real rate lower, perhaps by powers of ten. It's the forward rate alone, in the high-pressure limit, so a small molecule at a reactor's pressure can be far slower, and a surface far faster. The rates aren't checked against measurements, and an error of 10 kJ/mol changes one 8-fold at 300 °C. The methods share their entropies, whose error can be tenfold too, and isn't in the spread.", "200 °C": {"log10_of_the_rate_per_s": {"ωB97M-V": -6.5, "PBE0-D3(BJ)": -5.7, "r²SCAN-D4": -5.7, "ωB97M(2)": -7.6, "CCSD(T)": -9.4}, "spread_across_methods_in_powers_of_ten": 3.8, "in_ωB97M-V": {"set_by": "the products' parting", "ΔH_kJ_per_mol": 230, "log10_of_the_prefactor_of_exp(−ΔH/RT)_per_s": 18.9}}, "300 °C": {"log10_of_the_rate_per_s": {"ωB97M-V": -2.2, "PBE0-D3(BJ)": -1.5, "r²SCAN-D4": -1.4, "ωB97M(2)": -3.0, "CCSD(T)": -4.6}, "spread_across_methods_in_powers_of_ten": 3.1, "in_ωB97M-V": {"set_by": "the products' parting", "ΔH_kJ_per_mol": 229, "log10_of_the_prefactor_of_exp(−ΔH/RT)_per_s": 18.7}}, "400 °C": {"log10_of_the_rate_per_s": {"ωB97M-V": 0.9, "PBE0-D3(BJ)": 1.4, "r²SCAN-D4": 1.5, "ωB97M(2)": 0.2, "CCSD(T)": -1.2}, "spread_across_methods_in_powers_of_ten": 2.6, "in_ωB97M-V": {"set_by": "the products' parting", "ΔH_kJ_per_mol": 228, "log10_of_the_prefactor_of_exp(−ΔH/RT)_per_s": 18.6}}}, "species": [{"species": "NiCl2(tmeda)", "name": "dichloro(tetramethylethylenediamine)nickel", "formula": "C6H16Cl2N2Ni", "spin": "triplet", "⟨S²⟩_in_ωB97M-V": 2.005, "spins_tried": ["singlet", "triplet"], "electronic_energies_of_other_low_spins_over_this_one_kJ_per_mol": {"broken-symmetry singlet (a mixture of spins, with ⟨S²⟩ = 0.29 in ωB97M-V)": {"ωB97M-V": 70.3, "PBE0-D3(BJ)": 69.0, "r²SCAN-D4": 56.3, "ωB97M(2)": 20.2}}, "starts_relaxed": {"by the learned potential": 82, "by DFT, until clearly higher": 2}, "in_PBE0-D3(BJ)": {"bonds_to_the_centre": [{"ligand": "Cl", "count": 2, "distances_Å": {"Ni–Cl": 2.202}, "bond_order": 0.42, "relaxed_force_constant_N_per_m": 150, "ligand's_intrinsic_charge_e": -0.72}, {"ligand": "tmeda", "count": 1, "binds": "by 2 of its 2 possible donor atoms", "distances_Å": {"Ni–N": [2.087, 2.088]}, "sum_of_those_bonds'_orders": 0.55, "ligand's_intrinsic_charge_e": 0.27}], "angles_degrees": {"Cl–Ni–Cl": [140], "Cl–Ni–N": [104, 105], "N–Ni–N": [88]}, "centre's_charge_e": {"intrinsic": 1.17, "Bader": 1.11}, "centre's_intrinsic_spin_population": 1.69, "dipole_moment_D": 7.78, "highest_filled_level_eV": -6.9, "orbital_gap_eV": 5.13, "zero_point_energy_kJ_per_mol": 604.5, "entropy_at_298_K_J_per_mol_K": 502, "strongest_harmonic_infrared_bands_[cm⁻¹,km/mol]": [[386, 56], [1496, 104], [1503, 45], [3021, 187], [3034, 91]], "atoms_Å": "Ni 0.000 0.000 0.000; Cl -1.173 -0.683 1.733; Cl 0.713 1.858 -0.941; C 2.001 -1.727 1.350; N 1.668 -1.254 0.003; C 2.848 -0.606 -0.578; C 1.222 -2.376 -0.833; C 0.446 -1.876 -2.031; N -0.737 -1.116 -1.603; C -1.216 -0.265 -2.696; C -1.818 -2.018 -1.194; H 2.816 -2.459 1.310; H 1.119 -2.165 1.811; H 2.316 -0.880 1.958; H 3.685 -1.314 -0.618; H 3.123 0.252 0.031; H 2.631 -0.233 -1.575; H 2.078 -2.979 -1.161; H 0.589 -3.015 -0.216; H 1.067 -1.208 -2.629; H 0.153 -2.716 -2.673; H -1.505 -0.875 -3.560; H -0.439 0.443 -2.975; H -2.083 0.299 -2.356; H -2.658 -1.430 -0.831; H -2.137 -2.632 -2.045; H -1.498 -2.656 -0.375"}}, {"species": "NiCl2", "name": "nickel dichloride", "formula": "Cl2Ni", "spin": "triplet", "⟨S²⟩_in_ωB97M-V": 2.007, "spins_tried": ["singlet", "triplet"], "electronic_energies_of_other_low_spins_over_this_one_kJ_per_mol": {"broken-symmetry singlet (a mixture of spins, with ⟨S²⟩ = 1.00 in ωB97M-V)": {"ωB97M-V": 66.2, "PBE0-D3(BJ)": 56.2, "r²SCAN-D4": 55.9, "ωB97M(2)": 49.9}}, "starts_relaxed": {"by the learned potential": 14, "by DFT, until clearly higher": 7}, "in_PBE0-D3(BJ)": {"bonds_to_the_centre": [{"ligand": "Cl", "count": 2, "distances_Å": {"Ni–Cl": 2.054}, "bond_order": 0.73, "relaxed_force_constant_N_per_m": 266, "ligand's_intrinsic_charge_e": -0.55}], "angles_degrees": {"Cl–Ni–Cl": [180]}, "centre's_charge_e": {"intrinsic": 1.11, "Bader": 1.05}, "centre's_intrinsic_spin_population": 1.67, "dipole_moment_D": 0.0, "highest_filled_level_eV": -9.29, "orbital_gap_eV": 4.77, "zero_point_energy_kJ_per_mol": 6.3, "entropy_at_298_K_J_per_mol_K": 284, "strongest_harmonic_infrared_bands_[cm⁻¹,km/mol]": [[526, 133]], "atoms_Å": "Ni 0.000 0.000 0.000; Cl -1.714 0.454 1.037; Cl 1.713 -0.454 -1.037"}}, {"species": "tmeda", "name": "tetramethylethylenediamine", "formula": "C6H16N2", "smiles": "CN(C)CCN(C)C", "spin": "singlet"}], "notes_on_the_results": {"doubts": ["ωB97M-V's reaction energy is 26 kJ/mol below CCSD(T)'s 269 (both electronic), so the main value is unsure.", "The DFT code warned of NiCl2 in CCSD(T) (reference not lowest), so that method's value is less sure."]}, "run_times": ["search over shapes, conformers and spins, with the learned potential OrbMol-v2, 3 runs (3 to 27 atoms): 20 to 365 s each on 4 vCPUs (AMD EPYC).", "PBE0-D3(BJ) relaxations and vibrations, in the DFT code (27 atoms): 1,308 s on 16 vCPUs (AMD EPYC).", "single points in four functionals, with PBE0's charges and bond orders, in the DFT code, 2 runs (27 atoms): 438 to 609 s each on 16 vCPUs (AMD EPYC).", "PBE0-D3(BJ) relaxations and vibrations, in the DFT code (3 atoms): 970 s on 4 vCPUs (AMD EPYC).", "single points in four functionals, with PBE0's charges and bond orders, in the DFT code, 2 runs (3 atoms): 54 to 148 s each on 4 vCPUs (AMD EPYC).", "PBE0-D3(BJ) relaxations and vibrations, in the DFT code (24 atoms): 144 s on 8 vCPUs (AMD EPYC).", "single points in four functionals, with PBE0's charges and bond orders, in the DFT code (24 atoms): 118 s on 8 vCPUs (AMD EPYC).", "CCSD(T) in a triple-zeta basis, and MP2 in a quadruple-zeta one, in the DFT code (27 atoms): 217 s on one H200.", "CCSD(T) in a triple-zeta basis, and MP2 in a quadruple-zeta one, in the DFT code, 2 runs (3 atoms): 91 to 153 s each on 4 vCPUs (AMD EPYC, Intel Xeon).", "CCSD(T) in a triple-zeta basis, and MP2 in a quadruple-zeta one, in the DFT code (24 atoms): 295 s on 32 vCPUs (AMD EPYC).", "PBE0-D3(BJ) single points of the two unrelaxed fragments, in the DFT code (3 atoms): 20 s on 8 vCPUs (AMD EPYC)."]}